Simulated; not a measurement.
{"formula": "Ni5SnS", "space_group": "P4/mmm", "property": "magnetic ground state among collinear orders", "method": {"name": "r²SCAN", "program": "dft", "known_error": "On metals of V to Ni other than oxides and halides in our tests, it told rightly whether a magnet has a net moment or is an antiferromagnet in 82 of 96, made strong magnets' net moments 14% too large on average, and gave moments to 13 of 22 that have no magnetic order. Its competing phases and elements may have used one too. Put on one zero, their energies agreed within 0.13 meV per atom in nine of ten, but about one magnetic run in fifty ended in another state."}, "notes": ["The moments are spins alone, and a site's is that within a sphere whose radius is about 0.4 of its atom's shortest bond.", "A label such as Ni2 counts that element's sites, in the structure's order.", "The values with spin–orbit coupling rest on a further run, with no atom moved and the spins started along c. All the others leave it out.", "Moments that are too large can reverse the polarisation's sign, as they do in iron.", "In our tests r²SCAN made most magnetic metals' net moments too large, a few by over half. A weak moment can be several times too large, and even a large one may not be real."], "caution": "Some of these results are doubtful; see the notes after them.", "structure": {"cell": {"a": 3.681, "c": 6.309}, "sites": [["Ni", "1a", 0, 0, 0], ["Ni", "4i", 0, 0.5, 0.2974], ["Sn", "1c", 0.5, 0.5, 0], ["S", "1b", 0, 0, 0.5]], "relaxed_in": "r²SCAN", "starting_structure": "a calculated one from the Alexandria database"}, "values": {"magnetic_order": "ferromagnetic", "kind_of_order_is_decided_in_this_method": false, "net_moment_μB_per_formula_unit": 0.73, "magnetisation_T": 0.1, "site_moments_μB": {"Ni2": 0.19, "S": 0.03}, "spin_polarisation_at_fermi_level_percent": -9, "with_spin_orbit": {"sizes_of_spin_moments_μB": {"Ni": {"from": 0.05, "to": 0.15}}, "net_spin_moment_μB_per_formula_unit": 0.56}, "without_it_on_the_same_k_points": {"sizes_of_spin_moments_μB": {"Ni": {"from": 0.05, "to": 0.16}}, "net_spin_moment_μB_per_formula_unit": 0.56}, "list_of_orders": [{"order": "parallel spins", "energy_meV_per_magnetic_atom": 0}, {"order": "spins opposed in all of the Ni2–Ni2 pairs at 3.76 Å", "energy_meV_per_magnetic_atom": 2.8}, {"order": "no moments", "energy_meV_per_magnetic_atom": 3.2}]}, "ground_state": {"method": "r²SCAN", "program": "dft", "energy_above_hull_meV_per_atom": 38}, "notes_on_the_results": {"notes": ["By their coarse meshes of k-points, the list's energies can be several meV off.", "The polarisation is averaged over about 0.1 eV, and is negative since it favours the minority spin.", "The magnetic order is undecided, since the lowest states are too close to rank with confidence. One of them has no moments, and the values are for another. The pairs that S bridges at over 140° are Ni–S–Ni at 4.48 Å (180°). DFT often gives a metal weak moments that the real one lacks, so this one's may not be real.", "This is the lowest state found from 14 collinear starts. The list's distances and energies, per magnetic atom, are from rougher runs with fewer k-points, on the structure relaxed from parallel spins. With the two compared states relaxed and with the full k-points, the best other state, which has no moments, lies 1.4 meV per magnetic atom higher. The atoms that count as magnetic here are 4/5 of the Ni."]}}